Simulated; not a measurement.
{"formula": "MnPd4Au", "space_group": "C2/m", "property": "plasma frequency and Fermi velocity", "method": {"name": "r²SCAN", "program": "The DFT code and BoltzTraP2 26.3.1", "known_error": "In our tests on 28 metals, its plasma frequencies missed the measured ones by 13% in the median and were mostly too high, most of all in the magnets Fe and FeSn, at 1.7 and 2.6 times the measured."}, "notes": ["BoltzTraP2 interpolated the bands from 7578 irreducible k-points. The sums over the Fermi surface are at 300 K, without spin–orbit coupling. The plasma frequency is Drude's, unscreened. All electrons are taken to have one mean free path λ, which isn't calculated. Correlations that make electrons heavier are left out.", "These are the figures of the magnetic order that is given, and can change much with that order.", "The remaining notes are on the crystal's structure and ground state.", "r²SCAN can give a metal moments that are too large, or that the real one lacks, and can choose the wrong order."], "values": {"plasma_frequency_eV": 4.96, "rms_fermi_velocity_1e5_m_per_s": 5.76, "resistivity_times_mean_free_path_1e-16_ohm_m2": 13.1, "lowest_plasma_frequency_eV": 4.85, "highest_plasma_frequency_eV": 5.18, "resistivity_times_mean_free_path_along_best_axis_1e-16_ohm_m2": 12.0, "resistivity_times_mean_free_path_along_worst_axis_1e-16_ohm_m2": 14.6}, "structure": {"cell": {"a": 4.822, "b": 8.38, "c": 4.815, "beta": 108.98}, "sites": [["Mn", "2a", 0, 0, 0], ["Pd", "4g", 0, 0.3326, 0], ["Pd", "4h", 0, 0.1653, 0.5], ["Au", "2d", 0, 0.5, 0.5]], "relaxed_in": "r²SCAN", "starting_structure": "a calculated one from the Alexandria database"}, "ground_state": {"method": "r²SCAN", "program": "dft", "energy_above_hull_meV_per_atom": 8, "magnetic_order": "antiferromagnetic"}, "notes_on_the_results": {"notes": ["The plasma frequency is 5.18 eV along b, 4.86 at 8° from c and 4.85 at 8° from the normal to the bc plane, with a root mean square of 4.96. On their own k-mesh, these sums have 0.44 states per eV and atom at the Fermi level.", "The resistivity times λ is 12.0 × 10⁻¹⁶ Ω m² along b, 13.1 at 2° from the normal to the ab plane and 14.6 at 2° from a, with a harmonic mean of 13.1."]}, "run_times": {"this_property": ["r²SCAN single point with band energies, 35 runs (12 atoms, 500 k-points, spin-polarised): from 39 s (bands at 399 k-points) to 1.8 min (bands at 330 k-points) on 16 vCPUs (Intel Xeon), summing to 41 min.", "BoltzTraP2, band interpolation and Boltzmann transport, 4 runs (12 atoms): from 9 s (20 bands, 129 irreducible k-points) to 42 s (22 bands, 2,458 irreducible k-points) on 4 vCPUs (AMD EPYC), summing to 78 s.", "BoltzTraP2, band interpolation and Boltzmann transport (12 atoms, 22 bands, 7,578 irreducible k-points): 2.7 min on 32 vCPUs (AMD EPYC).", "Together these used 12 vCPU-hours."]}}